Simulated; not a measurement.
{"formula": "TiMo3B4", "space_group": "Amm2", "property": "electric field gradients and quadrupole couplings", "method": {"name": "r²SCAN", "program": "dft", "known_error": "In our tests on 74 crystals, 83 quadrupole couplings of various elements lay typically 10% from the measured ones, and within 25% four times in five, though small ones can be far off."}, "notes": ["The gradients are for atoms at rest. Vzz is the tensor's principal value of largest size. A coupling is the size of eQVzz/h, for the isotope's tabulated quadrupole moment Q (Stone, IAEA, INDC(NDS)-0833, 2021). A site's number counts its element's sites in the structure's order."], "caution": "Some of these results are doubtful; see the notes after them.", "structure": {"cell": {"a": 6.154, "b": 3.161, "c": 8.44}, "sites": [["Ti", "2a", 0, 0, 0], ["Mo", "2b", 0.5, 0, 0.004], ["Mo", "4c", 0.25, 0, 0.2939], ["B", "2a", 0, 0, 0.7051], ["B", "2b", 0.5, 0, 0.7092], ["B", "4c", 0.2474, 0, 0.5875]], "relaxed_in": "r²SCAN", "starting_structure": "a calculated one, made by putting other elements into a structure from the Materials Project or the Crystallography Open Database and relaxing it with the learned potential PET-OMat"}, "values": {"sites": {"Ti": {"Vzz_1e21_V_per_m2": -0.69, "asymmetry": 0.81, "isotope": "49Ti", "quadrupole_coupling_size_MHz": 4.13, "highest_NQR_line_MHz": 0.823}, "Mo1": {"Vzz_1e21_V_per_m2": 3.25, "asymmetry": 0.0, "isotope": "95Mo", "quadrupole_coupling_size_MHz": 1.73, "highest_NQR_line_MHz": 0.519}, "Mo2": {"Vzz_1e21_V_per_m2": -2.3, "asymmetry": 0.99, "isotope": "95Mo", "quadrupole_coupling_size_MHz": 1.22, "highest_NQR_line_MHz": 0.324}, "B1": {"Vzz_1e21_V_per_m2": 0.2, "asymmetry": 0.11, "Vzz_axis": "along a", "isotope": "11B", "quadrupole_coupling_size_MHz": 0.195, "highest_NQR_line_MHz": 0.098}, "B2": {"Vzz_1e21_V_per_m2": -0.17, "asymmetry": 0.92, "Vzz_axis": "along b", "isotope": "11B", "quadrupole_coupling_size_MHz": 0.169, "highest_NQR_line_MHz": 0.096}, "B3": {"Vzz_1e21_V_per_m2": -0.15, "asymmetry": 0.72, "Vzz_axis": "along b", "isotope": "11B", "quadrupole_coupling_size_MHz": 0.151, "highest_NQR_line_MHz": 0.082}}}, "ground_state": {"method": "r²SCAN", "program": "dft", "energy_above_hull_meV_per_atom": 5, "magnetic_order": "none"}, "notes_on_the_results": {"notes": ["By Löwdin's projections, B1's p orbital along the axis of Vzz holds 0.83 electrons, and the two across it 0.91 each on average; B2's p orbital along the axis of Vzz holds 0.90 electrons, and the two across it 0.85 each on average; B3's p orbital along the axis of Vzz holds 0.91 electrons, and the two across it 0.87 each on average. These counts move charge from anions to cations, so they compare only between sites with like neighbours, and to about 0.03 electron. In our tests an imbalance of under 0.2 electron followed the gradient poorly.", "At Ti, Mo1 and Mo2, a coarser mesh of k-points may change the gradient by up to a quarter, or by 0.04 × 10²¹ V/m² where it is small.", "Where the asymmetry is near 1, Vzz's sign and axis say little."]}, "run_times": {"this_property": ["r²SCAN single point with electric field gradients, 2 runs (8 atoms): 14 s (2,240 k-points) and 20 s (4,800 k-points) on 16 vCPUs (AMD EPYC).", "r²SCAN single point (8 atoms, 1,024 k-points): 28 s on 4 vCPUs (AMD EPYC).", "Together these used 11 vCPU-minutes."]}}